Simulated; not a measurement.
{"formula": "Y2Hf2N3", "space_group": "C2/m", "property": "barrier to an atom's migration", "of": {"atom": "N", "mechanism": "vacancy", "path": "the easiest"}, "method": {"name": "r²SCAN in a supercell, on paths from nudged elastic bands in the learned potential PET-MAD", "program": "The DFT code, with UPET 0.3.1 and ASE 3.30 for the paths", "known_error": ""}, "notes": ["The barrier is the least energy, above the lowest form of one isolated vacancy, at which the hops that were found join into an endless path. The energy to make the vacancy, its binding to other defects, and zero-point motion are left out.", "The supercell has 56 atoms and repeats every 8.8 Å, with the crystal's lattice held. The vacancy is neutral, since the crystal is a metal.", "The potential's own figures and the size corrections come from structures that the learned potential PET-MAD relaxed and DFT didn't. The potential was trained on r²SCAN.", "Each energy has its own size correction, for the strain between the defect and its periodic copies, which the potential finds in a cell of 280 atoms.", "An element's sites are numbered in the order in which the structure lists them.", "The search follows a limited number of forms and hops, and can miss a lower path.", "Fixed settings of the search for hops, unless a run says otherwise: BFGS relaxes the defect's forms to 0.015 eV/Å or for 150 steps, whichever comes first. Each hop is first relaxed halfway along, in up to 5 of the roomiest ways past the atoms in between. Only hops that may bear on a barrier, and a few more, get a band, by one of those ways. Another way gets one only if its middle lies below that band's top, so a lower way can be missed. A band starts with 5 to 9 images between its ends, and has springs of 1 eV/Å² and the improved tangent. FIRE moves it to 0.3 eV/Å or for 25 steps, and then, with its top image climbing and looser limits for the others, to 0.04 eV/Å or for 80 steps. A band that passes a resting place is split there. A top image that hasn't settled is then moved on its own, by BFGS. A hop is given up if its ends relax to other places, if over 0.12 eV/Å is left on its top image, or if an atom jumps over 2.2 Å between images. In a larger cell BFGS relaxes each form and saddle to 0.01 eV/Å or for 110 steps, with a saddle kept from moving along its unstable mode, or along its band if none is found. It counts as lost there if its fastest atom's distance to one of its 4 nearest neighbours changes by over 0.3 Å. Any band still running 120 minutes into the search is stopped, and so is any relaxation at 180 minutes.", "Fixed settings of the denser bands in PET-MAD: up to 12 hops that still have no saddle, and may decide the easiest path or the barrier that was asked for, get such bands from two starts, and keep the lower. Those have 7 to 35 images between their ends, whatever number the run has set, and springs of 5 eV/Å². FIRE moves them whole for up to 250 steps, and only then do their top images climb, by BFGS. They are given up 220 minutes into the search, and in this potential the search's other two limits on time are 180 minutes longer than usual.", "Fixed settings of DFT's correction of a hop: it takes up to 10 quasi-Newton steps, which start from the potential's force constants and move no atom over 0.2 Å. They end once the next is predicted to change the energy by under 0.02 eV, or 0.06 after the last that is allowed, and that change is added. A saddle whose first forces reach 0.15 eV/Å (rms) is also tested by a step off it, if any step is left.", "The values leave out spin–orbit coupling."], "caution": "Some of these results are doubtful; see the notes after them.", "values": {"barrier_eV": 2.9, "path_crosses_the_crystal": "along b", "hops_calculated_in_DFT": [{"between": "N2 and N2", "length_Å": 3.37, "direction": "along b", "saddle_above_the_lowest_form_eV": 2.9}, {"between": "N2 and N2", "length_Å": 3.18, "direction": "along ⟨011⟩", "saddle_above_the_lowest_form_eV": 3.1}, {"between": "N2 and N1", "length_Å": 3.29, "direction": "along ⟨121⟩", "saddle_above_the_lowest_form_eV": 3.5}], "neighbours_of_the_moving_atom": {"at_the_limiting_saddle": "2 Hf at 1.98 to 2.07 Å and 1 Y at 2.10 Å", "nearest_other_atom_there": "Hf at 2.52 Å", "nearest_Hf_there_had_they_not_moved": "1.70 to 2.19 Å", "nearest_Hf_when_it_is_on_its_lattice_site": "3 at 2.23 Å"}, "size_correction_in_the_barrier_eV": 0.12, "by_the_learned_potential_alone": {"barrier_eV": 2.94, "energies_along_the_limiting_hop_without_size_correction_eV": [0.0, 0.78, 2.14, 2.76, 2.77, 2.82, 2.23, 0.81, 0.0], "limiting_hop_bows_by_Å": 0.7}}, "structure": {"cell": {"a": 11.476, "b": 3.37, "c": 5.707, "beta": 106.08}, "sites": [["Y", "4i", 0.3819, 0, 0.1521], ["Hf", "4i", 0.1407, 0, 0.348], ["N", "2a", 0, 0, 0], ["N", "4i", 0.2521, 0, 0.7378]], "relaxed_in": "r²SCAN", "starting_structure": "a calculated one from the Alexandria database"}, "ground_state": {"method": "r²SCAN", "program": "dft", "energy_above_hull_meV_per_atom": 45, "magnetic_order": "none"}, "notes_on_the_results": {"notes": ["As the potential relaxes it, without DFT, the vacancy is lowest at N2. It is 0.21 eV higher at N1.", "On the potential's vacancy and saddle, r²SCAN found forces of 0.20 eV/Å (rms). Relaxing them in r²SCAN moved atoms by up to 0.12 Å. That took 1 step for the vacancy and 2 steps for the saddle.", "Of 8 candidate hops, the potential has a finished band for each. With no correction for the cell's size, it has the limiting hop's top at 2.82 eV. The lowest hops that this calculation left to the potential are one from N2 to N1, of 3.61 Å along [1 0 −1], with its top at 3.52 eV by a path that bows 2.0 Å; one from N1 to N1, of 3.37 Å along b, at 3.53 eV; one from N2 to N2, of 3.45 Å along ⟨011⟩, at 3.56 eV.", "By the potential alone, on structures that it relaxed and with its size corrections, joining hops into one network in the (2 0 −1) plane takes 0.26 eV more than its own easiest path.", "Joining hops into one network in all three directions takes 3.52 eV, by a calculation that rests partly on structures which only the potential relaxed. As the potential relaxes it, the path of the 3.52 eV hop bows 2.0 Å, so there may be other ways between its ends, which weren't followed.", "In the supercell the potential has 2.82 eV for the saddle that limits its own easiest path, and on the same structures, with no atom moved, a second potential, PET-OMat, has 2.76 eV."]}, "run_times": {"this_property": ["The learned potential PET-MAD, relaxations and nudged elastic bands for a vacancy's hops, then single points of the smaller cell in PET-OMat (55 atoms, at least 8 paths, minima and saddles relaxed again with 279 atoms): 23 min on 16 vCPUs (AMD EPYC).", "The learned potential PET-MAD, finite-difference Hessian to precondition DFT's steps, 4 runs (55 atoms): 32 to 44 s each on 4 vCPUs (AMD EPYC), summing to 2.5 min.", "r²SCAN single point, 12 runs (55 atoms, 63 k-points): 45 s to 3.0 min each on 16 vCPUs, summing to 22 min.", "Together these used 12 vCPU-hours."]}}